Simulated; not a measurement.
{"property": "core-level binding energies and their shifts (XPS)", "surface": "bare cubic TaN(100), distorted", "species": "RuO4 (ruthenium tetroxide), adsorbed whole. 4 of its O are each bonded to 1 Ta of the surface; its Ru is bonded to 1 N of the surface. Within the slab 2 Ta–N bonds opened.", "structure_from": "r²SCAN+rVV10 in our DFT code relaxed it, after a search with a learned potential. It's the lowest structure found in which the adsorbate stays whole, and its reactions, which may lead lower, weren't searched for. In that functional it lies at -12.08 eV from the clean slab and the free adsorbate.", "series": ["Core levels after adsorption of compounds of Ru on bare cubic TaN(100), distorted, changing the ligands", "Core levels after adsorption of RuO4 on the bare (100) faces of cubic nitrides and carbides, changing the compound"], "slab": "The slab was cut from the bulk crystal, with 3 atomic layers. The lowest is held at the bulk's places. The best arrangements from annealing with the learned potential PET-MAD-S were at most 0.01 eV lower in DFT. Here its cell has 48 Ta, 48 N, Ru and 4 O in all, on 1.54 nm², which makes 0.65 of the added species per nm². Real cubic TaN has vacancies. This perfect, thin slab distorts, which lifts one top N in four and lowers the energy by about 0.17 eV for each top Ta. That pattern is this cell's, not a measured one, and an adsorbate can change it. The clean face is metastable, as a rearranged form of a slab of 64 atoms lies about 0.9 eV lower in r²SCAN+rVV10.", "definition": "A binding energy is the energy that takes one electron out of that atom's core shell, with the other electrons relaxed and the nuclei held, as in the main line of an X-ray photoelectron spectrum (XPS). It counts from the Fermi level. For a shift from a gas, the clean face's work function is added. A shift is this line less the other, so that a positive one is a higher binding energy. Its initial-state part is the change in the depth of the shell's Kohn–Sham level without a hole, and its final-state part is the rest, which is negative where the hole is better screened. Satellites, multiplets and vibrations are left out.", "method": "Plane-wave PAW DFT in VASP 6.6.1, in r²SCAN, RPBE and PBEsol, all on that one structure, with a cutoff of 450 eV, real-space projectors, Gaussian smearing of 0.15 eV, a Γ-centred 3×3 mesh, and the Coulomb kernel cut off across the vacuum. The PAW files are Ta_pv, N_GW, Ru and O. Each energy is the difference of two self-consistent total energies, with and without the hole (ΔSCF). The hole is spherical and has no spin, and the rest of the core is frozen. The runs are spin-polarised, with a free moment. The electron goes to the Fermi level. Our own classical correction, for a charge and its mirror image with the calculated dipole, takes out the repulsion of the hole's periodic images. Where a run lost the species' moment, it was started again with a moment held at first and then freed, and the lower state is used, unless that start failed or strongly magnetised the slab. Charges are Bader's, from critic2, and count the hole's own. They're only a rough guide to a shift, since a hole makes its atom's basin swell, and the border between two atoms of one element moves easily. So a species' gain of Bader electrons overstates what the hole draws from the slab, most of all where its atom is bonded to the surface. A bond here is a distance within about 0.4 Å of the sum of two covalent radii.", "scale": "The calculation gives only differences, so each functional is made to match one measured line of each element, which no shift depends on: Ru 3d5/2 at 280 eV from the Fermi level in ruthenium (as given by the X-Ray Data Booklet); O 1s at 539.9 eV in H2O gas (as given by Ozaki et al., 2016); Ta 4f7/2 at 21.6 eV from the Fermi level in tantalum (as given by the X-Ray Data Booklet); N 1s at 405.52 eV in NH3 gas (as given by Jana and Herbert, 2023).", "known_errors": "Our lab check was on faces of metals, clean and with atoms or small molecules. r²SCAN missed 19 measured shifts of the substrate's own top atoms by 0.07 eV on average, or 20% of their mean size (RPBE by 0.06 eV and PBEsol by 0.06 eV), and by 0.1 at most, and had the right sign in 15 of the 15 of 0.2 eV or more. It missed 34 binding energies by 0.20 eV on average, or 0.05% (RPBE by 0.26 eV and PBEsol by 0.27 eV), and by 0.7 at most. In a change of those from one species or surface to another it missed by 0.29 eV, or 23% of the changes' mean size. That met our own marks. It had no case like this one, with such a species on this sort of substrate, so these values' errors may be larger. A transition metal's own line in a compound is less sure: r²SCAN missed 6 measured shifts of Ti, Cr, Fe and Co between gases by 0.45 eV on average, or 18% (HSE06 by 0.30 eV). The scale of Ru and Ta is set in a metallic crystal, and carries over to other materials less well. On such scales r²SCAN's binding energies of gases were off from measurements by -0.1 to +0.1 eV for Sn, -1.2 to -0.3 eV for Ti, -1.1 to -0.3 eV for Cr, +0.3 to +0.4 eV for Fe and +0.2 to +0.9 eV for Co (at most 0.3%), and no other element was tested. A distance between such a line and another element's has that error too, and shifts between like compounds should be surer. On the molecules by which we chose the PAW files, r²SCAN's shifts differed on average from those of all-electron PySCF, whose whole core relaxes, by 0.34 eV for Ru (5%; 3 molecules; 0.07 eV in the final-state part alone), 0.03 eV for O (2%; 8 molecules; 0.05 eV in the final-state part alone), 0.19 eV for Ta (6%; 3 molecules; 0.07 eV in the final-state part alone) and 0.04 eV for N (1%; 8 molecules; 0.02 eV in the final-state part alone). In tests on Al, Cu or Ru, a line moved by 0.02 eV on average and 0.07 at most with the holes twice as far apart, at the same coverage (6 holes, in PBEsol); by 0.01 eV on average and 0.02 at most with a finer k-mesh (6 holes, in PBEsol); by 0.04 eV on average and 0.14 at most with a cutoff of 600 eV and exact projectors (6 holes, in r²SCAN). At the top of a tall species the holes' distance moved one by 0.11 eV. No thicker slab of a metal was tested. No shift of a surface species from a free molecule was checked against measurements, and such a one also has the error of the face's vacuum level. The lines are for this coverage, and include the field of the species in the other cells. In three PBEsol tests outside metals, a quarter of the coverage moved a line by 0.14 to 0.37 eV, or 14 to 27% of the species' change to the vacuum level. A line also depends on its structure: bonds 0.02 Å shorter moved one molecule's Hf 4f by 0.22 eV.", "doubts_on_the_structure": ["It counts as whole, but has 4 Ru–O bonds stretched by over 18%, and so has gone part of the way to a reaction."], "substrate": {"about": "Its own lines are of a hole in a supercell of 128 atoms of the bulk crystal, at the slab's calculated lattice. The scales' crystals have lattices of their own, so even a pure metal's line can differ a little from the one that sets its scale.", "doubt": "Ta's levels in the clean slab's middle lie 0.8 eV higher than the bulk's, from the Fermi level in r²SCAN. So the slab is probably too thin, or too distorted, and its lines and shifts may be off by as much.", "binding_energy_eV": {"Ta 4f7/2": {"r²SCAN": 24.02, "RPBE": 23.92, "PBEsol": 23.89}, "N 1s": {"r²SCAN": 398.42, "RPBE": 398.45, "PBEsol": 398.64}}, "clean_face's_work_function_eV": {"r²SCAN": 3.28, "RPBE": 3.18, "PBEsol": 3.49}, "work_function_with_the_species_in_r²SCAN_eV": 4.27}, "lines": [{"line": "Ru 3d5/2", "atom": "Ru1", "which_is": "Ru in RuO4, bonded to 4 O, and to N of the surface", "atoms_like_it_with_itself": 1, "bond_lengths_ang": {"O": [2.06, 2.06, 2.07, 2.07], "surface N": [2.56]}, "height_over_the_clean_face's_outermost_heavy_atom_ang": 1.7, "doubt": "The atom has a moment, so its measured line is split by the hole's spin, and this is only about the mean of those parts.", "binding_energy_eV": {"r²SCAN": 279.64, "RPBE": 279.64, "PBEsol": 279.64}, "shifts": [{"from": "free RuO4's Ru bonded to 4 O", "eV": {"r²SCAN": -12.73, "RPBE": -12.06, "PBEsol": -11.72}, "initial-state_part_in_r²SCAN_eV": -8.11, "final-state_part_in_r²SCAN_eV": -4.62}], "in_r²SCAN": {"bader_charge_without_and_with_the_hole_e": [0.79, 0.53], "species'_gain_of_bader_electrons_with_the_hole": 1.04, "moment_without_and_with_the_hole_muB": [0.61, 0.0], "correction_for_the_hole's_images_already_included_eV": 0.0}}, {"line": "O 1s", "atom": "O2", "which_is": "O in RuO4, bonded to Ru, and to Ta of the surface", "atoms_like_it_with_itself": 4, "bond_lengths_ang": {"Ru": [2.06], "surface Ta": [1.81]}, "height_over_the_clean_face's_outermost_heavy_atom_ang": 1.7, "binding_energy_eV": {"r²SCAN": 530.13, "RPBE": 530.16, "PBEsol": 530.33}, "shifts": [{"from": "free RuO4's O bonded to Ru", "eV": {"r²SCAN": -5.91, "RPBE": -5.81, "PBEsol": -5.6}, "initial-state_part_in_r²SCAN_eV": -3.18, "final-state_part_in_r²SCAN_eV": -2.73}], "in_r²SCAN": {"bader_charge_without_and_with_the_hole_e": [-0.97, -0.65], "species'_gain_of_bader_electrons_with_the_hole": 0.81, "correction_for_the_hole's_images_already_included_eV": 0.0}}, {"line": "Ta 4f7/2", "atom": "Ta3", "which_is": "surface Ta bonded to 5 N, and to O of the species", "atoms_like_it_with_itself": 4, "bond_lengths_ang": {"N": [2.19, 2.22, 2.22, 2.33, 2.7], "species O": [1.81]}, "height_over_the_clean_face's_outermost_heavy_atom_ang": -0.1, "binding_energy_eV": {"r²SCAN": 24.51, "RPBE": 24.28, "PBEsol": 24.22}, "shifts": [{"from": "the substrate's own line", "eV": {"r²SCAN": 0.49, "RPBE": 0.36, "PBEsol": 0.33}, "initial-state_part_in_r²SCAN_eV": 0.1, "final-state_part_in_r²SCAN_eV": 0.39}], "in_r²SCAN": {"bader_charge_without_and_with_the_hole_e": [2.26, 1.84], "range_of_the_like_atoms'_initial-state_shifts_from_this_one_eV": [0.0, 0.05], "correction_for_the_hole's_images_already_included_eV": 0.0}}, {"line": "N 1s", "atom": "N4", "which_is": "surface N bonded to 5 Ta, and to Ru of the species", "atoms_like_it_with_itself": 1, "bond_lengths_ang": {"Ta": [2.04, 2.21, 2.22, 2.22, 2.22], "species Ru": [2.56]}, "height_over_the_clean_face's_outermost_heavy_atom_ang": -0.8, "binding_energy_eV": {"r²SCAN": 397.51, "RPBE": 397.55, "PBEsol": 397.75}, "shifts": [{"from": "the substrate's own line", "eV": {"r²SCAN": -0.91, "RPBE": -0.9, "PBEsol": -0.89}, "initial-state_part_in_r²SCAN_eV": -0.97, "final-state_part_in_r²SCAN_eV": 0.06}], "in_r²SCAN": {"bader_charge_without_and_with_the_hole_e": [-1.65, -1.4], "correction_for_the_hole's_images_already_included_eV": 0.0}}], "agreement_of_the_functionals": {"shifts_whose_sign_they_agree_on": 4, "shifts_whose_sign_they_disagree_on": 0, "their_mean_span": "0.38 eV, or 8% of the shifts' mean size"}, "clean_face's_top_atoms'_binding_energies_in_r²SCAN_eV": ["N bonded to 5 Ta, 0.0 Å deep: 397.65", "Ta bonded to 5 N, 0.7 Å deep: 23.85", "N bonded to 5 Ta, 0.6 Å deep: 397.33"], "structure": {"about": "In Å, with z along the outward normal. The atoms with lines are numbered, and the rest of the species and the slab's nearest atoms follow.", "cell_ang": [[12.409, 0.0, 0.0], [0.0, 12.409, 0.0], [0.0, 0.0, 17.0]], "atoms": ["Ru1 0.00 0.00 0.00", "O2 -1.46 1.45 0.01", "Ta3 -1.45 1.46 -1.80", "N4 0.02 -0.01 -2.56", "O 1.47 -1.46 0.01", "O -1.46 -1.45 0.02", "O 1.47 1.46 0.01", "Ta -1.46 -1.48 -1.79", "Ta 1.49 1.47 -1.80", "Ta 1.49 -1.47 -1.80", "Ta -0.18 -0.01 -4.60", "N 0.00 3.04 -2.24", "N -3.03 -0.01 -2.32", "N -3.08 3.07 -2.26", "N -1.55 1.69 -4.49", "N 1.54 1.41 -4.50", "N 1.54 -1.43 -4.52", "N -1.54 -1.71 -4.48", "N -0.01 -3.05 -2.23", "N 3.10 0.00 -2.23", "N 3.05 3.07 -2.29", "N 3.04 -3.07 -2.30", "N -3.08 -3.08 -2.25", "Ta -1.49 4.75 -2.43", "Ta -4.73 1.63 -2.44", "Ta -2.91 -0.02 -4.51", "Ta 0.16 3.09 -4.49", "Ta -3.24 3.05 -4.49"]}, "run_times": ["the ground state of a slab in VASP, in PBEsol and then RPBE and then r²SCAN (101 atoms): 2,712 s on 16 vCPUs (AMD EPYC).", "the ground state of a slab in VASP, in r²SCAN and then RPBE and then PBEsol (101 atoms): 6,555 s on 16 vCPUs (AMD EPYC).", "a core hole of a slab in VASP, in PBEsol and then RPBE and then r²SCAN, 4 runs (101 atoms): 3,578 to 6,560 s each on 16 vCPUs (AMD EPYC, Intel Xeon).", "a core hole of a slab in VASP, in r²SCAN and then RPBE and then PBEsol, 4 runs (101 atoms): 9,415 to 14,550 s each on 16 vCPUs (AMD EPYC, Intel Xeon)."]}